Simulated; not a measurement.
{"formula": "In3GaO6", "space_group": "Cmc2_1", "property": "second-order optical susceptibility", "method": {"name": "r²SCAN perturbation theory to third order, for the electrons at low frequency with the ions held", "program": "The DFT code, with our own scripts for the figures over directions", "known_error": "In our tests on CdTe, ZnGeP₂, GaAs and ZnO, whose gaps in r²SCAN are under 1.5 eV, the largest entries were 1.2, 1.2, 1.35 and 3.2 times those measured with infrared light (ZnO's by Zu et al., arXiv:2304.14532), and a smaller entry was far rougher."}, "notes": ["The response has local fields but no excitons, and keeps r²SCAN's own gap, which is about 1.3 eV on its k-mesh, though a mesh can miss the band edges.", "d is half of χ⁽²⁾, in Voigt's notation with x, y and z along a, b and c. Symmetry, and Kleinman's at low frequency, gives the entries that aren't listed, and all change sign in the inverted crystal.", "A powder's d is Kurtz and Perry's root mean square over orientations, which ignores phase matching. The largest d is a size, without its sign.", "Miller's ratio is the powder's d over the cube of the mean linear susceptibility.", "The remaining notes are on the crystal's structure and ground state.", "The gap of an oxide of Zn, Cd, In or tetravalent Sn in r²SCAN is often half the real one."], "caution": "The crystal's structure or ground state is in some doubt; see the notes after the results.", "structure": {"cell": {"a": 8.538, "b": 10.866, "c": 5.226}, "sites": [["In", "4a", 0, 0.1008, 0], ["In", "8b", 0.1937, 0.3929, 0.0565], ["Ga", "4a", 0, 0.3061, 0.5945], ["O", "4a", 0, 0.2938, 0.2469], ["O", "4a", 0, 0.4512, 0.7831], ["O", "8b", 0.1588, 0.2278, 0.7785], ["O", "8b", 0.1634, 0.0256, 0.2713]], "relaxed_in": "r²SCAN", "starting_structure": "a calculated one from the Alexandria database"}, "values": {"powder_d_pm_per_V": 1.29, "largest_d_with_pump_and_harmonic_polarised_alike_pm_per_V": 2.07, "light_polarised_for_that_d": "along c", "d_pm_per_V": {"d33": -2.07, "d31": 1.4, "d32": 1.11}, "refractive_indices_for_light_polarised": {"along a": 2.105, "along b": 2.086, "along c": 2.127}, "miller_ratio_pm_per_V": 0.032}, "ground_state": {"method": "r²SCAN", "program": "dft", "energy_above_hull_meV_per_atom": 83, "magnetic_order": "none"}, "notes_on_the_results": {"notes": ["The remaining notes are on the crystal's structure and ground state.", "In a separate calculation of its elastic constants at 0 K, a strain lowered the structure's energy, so it came out mechanically unstable. These values are for it undistorted.", "Another structure of this formula, one from Alexandria in space group R-3, lies 64 meV per atom below the crystal."]}, "run_times": {"this_property": ["r²SCAN DFPT Raman tensors and χ⁽²⁾ with their ground state (20 atoms, 80 k-points, 441-point k-mesh for the density and further k-points of its own for the field's response): 13 min on 16 vCPUs (AMD EPYC)."]}}